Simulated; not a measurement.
{"formula": "C12H18Cl4N2", "space_group": "P-1", "property": "effective masses", "method": {"name": "r²SCAN+rVV10 without spin–orbit coupling or phonons, as the bare bands' conductivity masses, averaged over each edge's carriers at 300 K", "program": "The DFT code and BoltzTraP2 26.3.1"}, "notes": ["A carrier's mass is the harmonic mean over directions.", "The distance to the next band is the least at one k-point, among the states within 0.1 eV of the edge.", "A density-of-states mass gives the effective density of states at 300 K, and can lie under the conductivity mass where a band isn't parabolic.", "Values are capped at 50 mₑ. A heavier mass is only rough, and the interpolation's noise can make it far too light.", "Coordinates of k are in the reciprocal axes of the conventional cell.", "The remaining notes are on the crystal's structure and ground state.", "In a crystal of molecules, the gap in r²SCAN+rVV10 was typically 35 to 45% narrower than by G₀W₀ in our tests."], "structure": {"cell": {"a": 5.525, "b": 9.182, "c": 15.05, "alpha": 101.17, "beta": 89.37, "gamma": 95.58}, "sites": [["C", "2i", -0.0041, 0.3525, 0.3683], ["C", "2i", 0.0513, 0.4185, 0.2857], ["C", "2i", 0.0731, 0.5516, 0.8605], ["C", "2i", 0.098, 0.7648, 0.4752], ["C", "2i", 0.1066, 0.2009, 0.4735], ["C", "2i", 0.1708, 0.7855, 0.8158], ["C", "2i", 0.1523, 0.2591, 0.3956], ["C", "2i", 0.2103, 0.6147, 0.5802], ["C", "2i", 0.2572, 0.6729, 0.5025], ["C", "2i", 0.2727, 0.5861, 0.9316], ["C", "2i", 0.3739, 0.8274, 0.8851], ["C", "2i", 0.4445, 0.1463, 0.7389], ["H", "2i", -0.0022, 0.1705, 0.1544], ["H", "2i", 0.0469, 0.4311, 0.837], ["H", "2i", 0.0682, 0.5404, 0.3042], ["H", "2i", 0.0986, 0.4116, 0.1084], ["H", "2i", 0.134, 0.8103, 0.4144], ["H", "2i", 0.2171, 0.8385, 0.7581], ["H", "2i", 0.1673, 0.7889, 0.9973], ["H", "2i", 0.2298, 0.1282, 0.4937], ["H", "2i", 0.2296, 0.3863, 0.2587], ["H", "2i", 0.2226, 0.5371, 0.9903], ["H", "2i", 0.3123, 0.2321, 0.3556], ["H", "2i", 0.3337, 0.5424, 0.6012], ["H", "2i", 0.3919, 0.9472, 0.9115], ["H", "2i", 0.3064, 0.1245, 0.788], ["H", "2i", 0.4181, 0.6467, 0.4631], ["H", "2i", 0.4709, 0.7732, 1.0062], ["H", "2i", 0.4418, 0.5448, 0.9037], ["H", "2i", 0.5464, 0.7927, 0.8566], ["N", "2i", 0.1376, 0.6242, 0.7844], ["N", "2i", 0.3203, 0.7506, 0.9626], ["Cl", "2i", 0.179, 0.1965, 0.9429], ["Cl", "2i", 0.2693, 0.8635, 0.2104], ["Cl", "2i", 0.3955, 0.0126, 0.6379], ["Cl", "2i", 0.4179, 0.3288, 0.7205]], "relaxed_in": "r²SCAN+rVV10", "starting_structure": "a measured one from the Crystallography Open Database"}, "values": {"electron_mass_mₑ": 12, "electron_masses_by_direction_mₑ": {"along a": 4.9, "at 6° from b": 23, "at 2° from the normal to the ab plane": "over 50"}, "electron_density_of_states_mass_mₑ": 7.9, "effective_density_of_conduction_states_at_300_K_per_cm3": 5.5e+20, "conduction_bottom_at": "zone-boundary point k = (0.5, 0, 0)", "distance_to_the_next_conduction_band_eV": 0.0, "hole_mass_mₑ": 5.8, "hole_masses_by_direction_mₑ": {"along a": 2.0, "at 5° from the normal to the ac plane": 47, "at 5° from c": "over 50"}, "hole_density_of_states_mass_mₑ": 7.4, "effective_density_of_valence_states_at_300_K_per_cm3": 5.1e+20, "valence_top_at": "zone-boundary point k = (0.5, 0, 0)", "distance_to_the_next_valence_band_eV": 0.01}, "ground_state": {"method": "r²SCAN+rVV10", "program": "dft", "energy_above_hull_meV_per_atom": 198, "magnetic_order": "none"}, "notes_on_the_results": {"notes": ["Electrons, whose edge lies at the zone-boundary point k = (0.5, 0, 0): 4.90 mₑ along a, 22.6 at 6° from b and 81 at 2° from the normal to the ab plane, with a harmonic mean of 11.5. Their density-of-states mass, with all bands and valleys, is 7.86 mₑ. At the edge's own wavevector, the next band lies 0.03 eV higher. Among the states within 0.1 eV of the edge, that vertical distance falls to zero.", "Holes, whose edge lies at the zone-boundary point k = (0.5, 0, 0): 2.04 mₑ along a, 46.8 at 5° from the normal to the ac plane and 210 at 5° from c, with a harmonic mean of 5.82. Their density-of-states mass, with all bands and valleys, is 7.45 mₑ. At the edge's own wavevector, the next band lies 0.02 eV lower. Among the states within 0.1 eV of the edge, that vertical distance falls to about 0.01 eV.", "The remaining notes are on the crystal's structure and ground state.", "Its volume ends 7% smaller than in the measured structure from which it began. The calculation leaves out thermal and zero-point expansion."], "on_the_method": {"known_error": "We have no test on crystals of molecules or on bands as narrow as its electrons' and holes', whose masses depend strongly on the functional, and whose real carriers often hop as small polarons."}}, "run_times": {"this_property": ["r²SCAN+rVV10 single point with band energies, 4 runs (72 atoms, 18 k-points): from 30 s (bands at 42 k-points) to 84 s (bands at 320 k-points) on 16 vCPUs, summing to 3.7 min.", "BoltzTraP2, band interpolation and Boltzmann transport (72 atoms, 5 bands, 152 irreducible k-points): 2 s on 4 vCPUs (Intel Xeon).", "Together these used 59 vCPU-minutes."]}}